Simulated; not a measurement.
{"formula": "AgSn2Sb", "space_group": "R-3m", "property": "Mössbauer parameters", "of": {"nucleus": "121Sb"}, "method": {"name": "r²SCAN+rVV10", "program": "dft", "known_error": "In our tests its isomer shifts missed 16 measured ones by 0.5 mm/s on average, and its quadrupole couplings missed 83 measured ones of various elements, three of them Sb's, by 10% in the median."}, "notes": ["The parameters are for atoms at rest. Velocities are for the γ ray of 37.13 keV. The coupling is eQVzz, for the ground level's tabulated quadrupole moment Q of −543 mb (Stone, IAEA, INDC(NDS)-0833, 2021).", "The isomer shift is against InSb, from the density at the nucleus by a straight line that is fitted to the measured shifts of 16 sites. In our tests that line put InSb itself at +0.47 mm/s, and not at zero. How well it ranks similar crystals hasn't been tested.", "Spin–orbit coupling is left out, which can move the gradients at and beside Sn and Sb. In our tests it moved some heavy elements' by next to nothing, and Bi's in Bi₂Se₃ by over half."], "structure": {"cell": {"a": 4.211, "c": 20.105}, "sites": [["Ag", "3a", 0, 0, 0], ["Sn", "6c", 0, 0, 0.2574], ["Sb", "3b", 0, 0, 0.5]], "relaxed_in": "r²SCAN+rVV10", "starting_structure": "a calculated one from the Alexandria database"}, "values": {"sites": {"Sb": {"isomer_shift_mm_per_s": -1.36, "quadrupole_coupling_mm_per_s": -2.04, "Vzz_1e21_V_per_m2": 4.65, "asymmetry": 0, "Vzz_axis": "along c"}}}, "ground_state": {"method": "r²SCAN+rVV10", "program": "dft", "energy_above_hull_meV_per_atom": 116, "magnetic_order": "none"}, "notes_on_the_results": {"notes": ["By Löwdin's projections, Sb's valence shell holds 1.66 s and 3.27 p electrons, of which the p orbital along the axis of Vzz holds 1.06 electrons, and the two across it 1.10 each on average. These counts move charge from anions to cations, so they compare only between sites with like neighbours, and to about 0.03 electron. In our tests an imbalance of under 0.2 electron followed the gradient poorly. In a few test crystals an s electron was worth about −19 mm/s of shift, and a p electron +1."]}, "run_times": {"this_property": ["r²SCAN+rVV10 single point with electric field gradients, 2 runs (4 atoms): 8 s (4,000 k-points) and 16 s (10,976 k-points) on 16 vCPUs.", "r²SCAN+rVV10 single point (4 atoms, 2,048 k-points): 40 s on 4 vCPUs (Intel Xeon).", "Together these used 9.1 vCPU-minutes."]}}